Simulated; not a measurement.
{"formula": "K2VBr4F2", "space_group": "I4/mmm", "property": "band gap", "method": {"name": "HSE06, without phonons or spin–orbit coupling", "program": "dft", "known_error": "In our tests on 44 magnetic insulators of 3d metals, HSE06 missed the measured gap, mostly an edge of absorption, by 0.7 eV on average, and was usually too wide."}, "notes": ["Whether the gap is direct is judged in the zone of the magnetic cell, which is twice as large as the crystal's primitive cell and folds its bands.", "HSE06 can hold up moments and open a false gap in a compound that is really a metal, as many with one d electron or a mixed valence are.", "The remaining notes are on the crystal's structure and ground state.", "r²SCAN+U+rVV10 can choose the wrong magnetic order, or give one to a crystal that really has none.", "A U can give moments to a compound with one d electron that really has none, as it does the metal SrVO₃, and VO₂, whose ions really pair."], "structure": {"cell": {"a": 7.377, "c": 8.535}, "sites": [["K", "4d", 0, 0.5, 0.25], ["V", "2a", 0, 0, 0], ["Br", "8h", 0.2424, 0.2424, 0], ["F", "4e", 0, 0, 0.2064]], "relaxed_in": "r²SCAN+U+rVV10 (U = 1 eV on V)", "starting_structure": "a calculated one, made by putting other elements into a structure from the Materials Project or the Crystallography Open Database and relaxing it with the learned potential PET-OMat"}, "values": {"band_gap_eV": 2.5, "gap_type": "direct", "least_direct_gap_eV": 2.5, "sizes_of_the_largest_moments_within_atomic_spheres_μB": {"V": 0.75}}, "ground_state": {"method": "r²SCAN+U+rVV10", "program": "dft", "energy_above_hull_meV_per_atom": 20, "band_gap_eV": 1.43, "magnetic_order": "antiferromagnetic"}, "run_times": {"this_property": ["HSE06 single point with band energies (18 atoms, 16 k-points, bands at 3 k-points, spin-polarised): 48 s on 16 vCPUs (Intel Xeon)."]}}